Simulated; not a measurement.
{"formula": "MnAl2Si", "space_group": "P6_3/mmc", "property": "relaxed structure and formation energy", "method": {"name": "r²SCAN", "program": "dft", "known_error": "On magnetic metals in our tests, it missed measured formation enthalpies by 0.08 eV per atom and volumes by 2% on average. Its competing phases and elements may have used one too. Put on one zero, their energies agreed within 0.13 meV per atom in nine of ten, but about one magnetic run in fifty ended in another state."}, "notes": ["A learned potential took the relaxation's first steps, and DFT finished it. No distortion of lower symmetry was looked for, except any that an order of spins or orbitals brings, so the crystal may be unstable against one.", "The hull is built from a list of measured and predicted phases of these elements, in the same method. Most of those were relaxed by a learned potential and then loosely by DFT, which in a few left the potential's cell as it was.", "In our tests the cohesive energies of 22 transition metals missed by 0.4 eV per atom on average, and a compound carries its elements' errors in proportion.", "The states at the Fermi level are averaged over about 0.1 eV.", "The formation energy is relative to antiferromagnetic δ-Mn (lower in r²SCAN than its usual form), fcc Al and diamond Si.", "Our list of phases has no other structure of this formula, so none was compared.", "r²SCAN can give a metal moments that are too large, or that the real one lacks, and can choose the wrong order."], "caution": "Some of these results are doubtful; see the notes after them.", "values": {"formation_energy_eV_per_atom": -0.188, "energy_above_hull_meV_per_atom": 58, "cohesive_energy_eV_per_atom": 3.96, "band_gap_eV": 0.0, "states_at_fermi_level_per_eV_per_atom": 0.3, "unenhanced_sommerfeld_coefficient_mJ_per_K2_per_mol_of_atoms": 0.71, "density_g_per_cm3": 4.17, "volume_Å3_per_atom": 13.65, "magnetic_order": "antiferromagnetic", "kind_of_order_is_decided_in_this_method": true, "net_moment_μB_per_formula_unit": 0.0, "dimensions_of_bonding": 3, "is_polar": false, "nearest_neighbours_Å": {"Mn–Si": 2.3, "Mn–Al": 2.62}, "neighbours": {"Mn": "3 Si at 2.30 Å and 8 Al (2 at 2.62 and 6 at 2.67 Å)", "Al": "4 Mn (1 at 2.62 and 3 at 2.67 Å), 4 Al (3 at 2.63 and 1 at 2.70 Å) and 3 Si at 2.67 Å", "Si": "3 Mn at 2.30 Å and 6 Al at 2.67 Å"}, "shortest_distances_of_other_pairs_Å": {"Si–Si": 3.97, "Mn–Mn": 3.98}, "lowest_mixture_of_other_formulas": [{"formula": "Mn3Al9Si", "space_group": "P6_3/mmc", "share_of_atoms": 0.542, "formation_energy_eV_per_atom": -0.234, "structure_is_from": "the Materials Project"}, {"formula": "MnAlSi", "space_group": "P4/nmm", "share_of_atoms": 0.375, "formation_energy_eV_per_atom": -0.319, "structure_is_from": "our own calculations"}, {"formula": "Si", "share_of_atoms": 0.083}], "energy_above_that_mixture_meV_per_atom": 58}, "structure": {"cell": {"a": 3.983, "c": 7.944}, "sites": [["Mn", "2c", "1/3", "2/3", 0.25], ["Al", "4f", "1/3", "2/3", 0.5798], ["Si", "2b", 0, 0, 0.25]], "relaxed_in": "r²SCAN", "before_relaxation": {"source": "a calculated one from the Alexandria database", "space_group": "P6_3/mmc", "cell": {"a": 4.001, "c": 8.005}, "sites": [["Mn", "2c", "1/3", "2/3", 0.25], ["Al", "4f", "1/3", "2/3", 0.5793], ["Si", "2b", 0, 0, 0.25]]}}, "notes_on_the_results": {"notes": ["The relaxed crystal is itself among the listed phases, one from Alexandria.", "In its magnetic order, a distortion strains the crystal by up to 0.6%, which is averaged out in the structure that is given."]}, "run_times": {"relaxation_and_ground_state": ["The learned potential PET-OMat, first guess at the structure, which DFT may not use (8 atoms): 11 s on 4 vCPUs (Intel Xeon).", "r²SCAN single point, 12 runs: from 4 s (8 atoms, 500 k-points, light settings) to 53 s (16 atoms, 400 k-points, spin-polarised) on 4 vCPUs, summing to 3.5 min.", "r²SCAN single point (16 atoms, 300 k-points, spin-polarised, light settings): 6 s on 16 vCPUs (Intel Xeon 6975P-C).", "r²SCAN relaxation, 4 runs (8 atoms): from 7 s (500 k-points, 5 steps) to 48 s (405 k-points, spin-polarised, 8 steps) on 4 vCPUs, summing to 93 s.", "r²SCAN relaxation (16 atoms, 168 k-points, spin-polarised, 7 steps): 4 s on one H100 GPU.", "r²SCAN single point with band energies (16 atoms, 400 k-points, bands at 198 k-points, spin-polarised): 50 s on 16 vCPUs (Intel Xeon).", "Together these used 36 vCPU-minutes and 4 s of an H100."]}}